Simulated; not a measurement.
{"formula": "Cu2MgSnSe4", "space_group": "I-4", "property": "Seebeck coefficient against doping and temperature", "of": {"carriers": "electrons"}, "method": {"name": "Boltzmann equation at a constant relaxation time, on r²SCAN's bands with spin–orbit coupling", "program": "The DFT code and BoltzTraP2 26.3.1", "known_error": "In our tests on 18 doped crystals with gaps under 1 eV in r²SCAN, it missed 76 measured coefficients by 24 μV/K in the median, and nine in ten by under 100."}, "notes": ["BoltzTraP2 interpolated the bands from 216 k-points that symmetry leaves distinct, and misses further points near the edges by about 2 meV.", "The undoped values hang on the gap, and the coefficient above all on the assumption that electrons and holes have the same relaxation time. At 300 K they hold only for a perfect crystal, since a real one's defects can outnumber so few carriers.", "Each mass is that of one parabolic band with as many electrons and the same conductivity or Seebeck coefficient. Those are of the electrons alone, and count the undoped crystal's own among them.", "The values without an axis are for grains of all orientations side by side.", "While one sign of carrier conducts, the coefficient depends on how the relaxation time changes with energy, and not on its length. The second set of values has scattering in proportion to the density of states, which in doped crystals missed measurements by more, nearly always falling short, and sometimes had the wrong sign.", "Doping only moves the Fermi level in the static crystal's bands, which is crude at 10²¹ per cm³. Phonon drag and polarons are left out, and whether the crystal can be so doped or so heated isn't calculated.", "The remaining notes are on the crystal's structure and ground state.", "r²SCAN puts Cu's and Ag's filled d levels too high, so such a compound's gap is typically 0.6 to 1.1 eV too narrow, and can close."], "caution": "Some of these results are doubtful; see the notes after them.", "structure": {"cell": {"a": 5.754, "c": 11.597}, "sites": [["Cu", "2a", 0, 0, 0], ["Cu", "2c", 0, 0.5, 0.25], ["Mg", "2b", 0, 0, 0.5], ["Sn", "2d", 0, 0.5, 0.75], ["Se", "8g", 0.2267, 0.25, 0.1239]], "relaxed_in": "r²SCAN", "starting_structure": "a calculated one from the Open Quantum Materials Database"}, "values": {"net_doping_per_cm3": [1e+18, 1e+19, 1e+20, 1e+21], "seebeck_coefficient_microvolt_per_K": {"300 K": [-174, -67, -62, null], "600 K": [-183, -153, -112, null], "900 K": [-133, -173, -156, null]}, "seebeck_coefficient_with_scattering_by_density_of_states_microvolt_per_K": {"300 K": [-106, -10, 21, null], "600 K": [-138, -42, 41, null], "900 K": [-100, -73, 21, null]}, "seebeck_coefficient_by_axis_microvolt_per_K": {"a": {"300 K": [-175, -68, -65, null], "600 K": [-188, -157, -118, null], "900 K": [-148, -185, -166, null]}, "c": {"300 K": [-173, -65, -56, null], "600 K": [-172, -145, -95, null], "900 K": [-99, -144, -126, null]}}, "conductivity_over_relaxation_time_1e18_per_ohm_m_s": {"300 K": [0.29, 2.0, 9.6, null], "600 K": [0.47, 1.7, 8.7, null], "900 K": [1.4, 1.9, 7.6, null]}, "conductivity_over_relaxation_time_by_axis_1e18_per_ohm_m_s": {"a": {"300 K": [0.3, 2.0, 10, null], "600 K": [0.48, 1.7, 9.5, null], "900 K": [1.5, 2.0, 8.4, null]}, "c": {"300 K": [0.28, 1.8, 8.2, null], "600 K": [0.44, 1.5, 7.3, null], "900 K": [1.3, 1.7, 6.0, null]}}, "undoped_seebeck_coefficient_microvolt_per_K": {"300 K": -323, "600 K": -161, "900 K": -126}, "undoped_seebeck_coefficient_with_scattering_by_density_of_states_microvolt_per_K": {"300 K": -353, "600 K": -159, "900 K": -103}, "undoped_seebeck_coefficient_by_axis_microvolt_per_K": {"a": {"300 K": -329, "600 K": -167, "900 K": -141}, "c": {"300 K": -312, "600 K": -147, "900 K": -91}}, "undoped_conductivity_over_relaxation_time_1e18_per_ohm_m_s": {"300 K": 0.014, "600 K": 0.38, "900 K": 1.4}, "undoped_conductivity_over_relaxation_time_by_axis_1e18_per_ohm_m_s": {"a": {"300 K": 0.015, "600 K": 0.38, "900 K": 1.4}, "c": {"300 K": 0.014, "600 K": 0.36, "900 K": 1.2}}, "undoped_carriers_of_each_sign_per_cm3": {"300 K": 4.1e+16, "600 K": 1.6e+18, "900 K": 9.5e+18}, "fermi_level_above_the_conduction_band_bottom_eV": {"300 K": [0.03, 0.16, 0.35, null], "600 K": [0.01, 0.12, 0.32, null], "900 K": [0.05, 0.09, 0.28, null]}, "conductivity_mass_in_electron_masses": {"300 K": [0.097, 0.14, 0.29, null], "600 K": [0.14, 0.17, 0.32, null], "900 K": [0.23, 0.25, 0.37, null]}, "seebeck_mass_in_electron_masses": {"300 K": [0.077, 0.11, 0.46, null], "600 K": [0.11, 0.15, 0.44, null], "900 K": [0.23, 0.25, 0.47, null]}, "highest_power_factor_over_relaxation_time_1e10_W_per_m_K2_s": {"300 K": 3.9, "600 K": 13, "900 K": 23}, "doping_at_that_power_factor_per_cm3": {"300 K": 2e+20, "600 K": 2e+20, "900 K": 4e+20}, "seebeck_coefficient_at_that_power_factor_microvolt_per_K": {"300 K": -55, "600 K": -87, "900 K": -110}, "with_a_coefficient_of_at_least_100_microvolt_per_K": {"highest_power_factor_over_relaxation_time_1e10_W_per_m_K2_s": {"300 K": 0.93, "600 K": 12}, "doping_at_that_power_factor_per_cm3": {"300 K": 2e+18, "600 K": 2e+20}, "seebeck_coefficient_at_that_power_factor_microvolt_per_K": {"300 K": -125, "600 K": -101}}, "gap_of_these_bands_eV": 0.24}, "ground_state": {"method": "r²SCAN", "program": "dft", "energy_above_hull_meV_per_atom": 21, "magnetic_order": "none"}, "notes_on_the_results": {"notes": ["The undoped crystal's own electrons and holes change the coefficient by 10 μV/K or more up to 10¹⁸ per cm³ at 600 K and up to 10¹⁹ at 900 K, and the second set's often at heavier doping and lower temperature too. Those values hang on the gap, and on giving electrons and holes the same relaxation time. r²SCAN usually makes a gap too narrow. HSE06 gives these bands a gap of 0.93 eV.", "The bands have a gap of 0.24 eV, against a gap of 0.27 eV without spin–orbit coupling.", "Within 0.3 eV of their bottom, the conduction bands have minima at Γ (one valley) and at the zone-boundary point k = (0.5, 0.5, 0) (2 valleys, 0.28 eV higher). Here k is in the reciprocal axes of the conventional cell. Valleys with a barrier of under 15 meV between them count as one.", "A null Seebeck coefficient at one doping is where the Fermi level would lie over 0.5 eV beyond the gap, which wasn't calculated.", "The highest power factor is sought among the dopings of 10¹⁷ to 10²¹ per cm³ that give the coefficient the carriers' own sign, and leave the Fermi level within 0.5 eV of the gap. At 300 and 600 K its coefficient is under 100 μV/K in size, so the carriers' own conduction of heat would leave a poor thermoelectric."]}, "run_times": {"this_property": ["r²SCAN+SOC single point with band energies, 4 runs (8 atoms, 5×5×5 k-mesh): from 16 s (bands at 15 k-points) to 58 s (bands at 125 k-points) on 16 vCPUs (AMD EPYC), summing to 2.4 min.", "BoltzTraP2, band interpolation and Boltzmann transport (8 atoms, 12 bands, 216 irreducible k-points): 12 s on 4 vCPUs (AMD EPYC).", "BoltzTraP2, band interpolation and search for valleys (8 atoms, 12 bands, 216 irreducible k-points): 10 s on 4 vCPUs (AMD EPYC).", "Together these used 39 vCPU-minutes."]}}